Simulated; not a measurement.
{"material": "amorphous SiO₂/largely crystalline HfO₂ with an oxide layer of 75% Sc and 25% Nb", "family": "dipole layers between amorphous silica and largely crystalline hafnia", "design": {"dopant": "Sc", "codopant": "Nb", "share": 25}, "added_cations_1e14_per_cm2": {"Nb": 1.81, "Sc": 5.44}, "method": "Learned potentials made this structure. NEP89 quenched the two films, and PET-MAD relaxed them, and then, with every mass set to 25 u, melted the middle of the stack at 5000 K, held it at 3200 K for 4.5 ps, cooled it to 1400 K in 9 ps and then to 100 K, and relaxed it. r²SCAN at 500 eV (PAW, Γ point, dipole correction) then relaxed it for up to 12 steps, towards 0.12 eV/Å. Atoms tagged 0 stayed where the potentials put them, and those tagged 2 moved as one body. The undoped stacks' and crystalline oxides' values were calculated beforehand in the DFT code, with the same PAW files. A threshold shift is the vacuum step of a blank, which is the same stack with a layer of HfO₂, less this stack's.", "check_against_measurements": "This method missed its check: for six elements, differences between mean shifts were 0.32 V off, where 0.25 was allowed and predicting no change gives 0.44. That supports a large change's direction, and not its size. The other quantities are unchecked. No measured shift was compared for Nb. Measured with Sc alone, in other stacks: −0.05 V for a whole film of its oxide, with fixed charge taken out (Adachi et al., ECS Transactions 11(4), 157, 2007).", "limits": "There is no silicon channel, gate metal or fixed charge, and the layer was put at the interface by hand. The potentials have no explicit long-range electrostatics. PET-MAD's energies favour large dipoles more than r²SCAN's do, so it probably exaggerates differences between layers. The slab's free faces can set its gap. The melt's height is fixed by an assumed volume for each oxide, which the added thickness mostly repeats.", "note": "This is one small glass. Its step scatters from glass to glass by 0.6 to 1.2 V, depending on the layer, so only the mean of many is a prediction. A state's shares are as the DFT code divides it among the atoms, and another division would give other shares.", "zero_of_the_shifts": "The blank only adds HfO₂ to HfO₂, which should shift nothing, yet its vacuum step lies 0.26 ± 0.05 V from that of the stack with no layer, for an unknown cause. So the zero of these shifts is unsure by about that much, and those from the blank were mostly more negative than the measured ones. This layer's mean shift is negative from the blank and positive from the stack with no layer, so the calculation doesn't show which way it moves a threshold.", "threshold_shift_of_all_cells_V": {"mean": -0.209, "standard_error": 0.058, "cells": 128, "mean_from_the_stack_with_no_layer": 0.055}, "r2SCAN": {"vacuum_step_hafnia_less_silica_eV": -0.509, "slab_gap_eV": 3.096, "highest_filled_state_shares": {"O": 0.96, "Si": 0.0, "Hf": 0.04, "Sc": 0.0, "Nb": 0.0}, "lowest_empty_state_shares": {"O": 0.32, "Si": 0.0, "Hf": 0.04, "Sc": 0.04, "Nb": 0.59}, "threshold_shift_V": -1.099, "largest_force_left_eV_per_angstrom": 0.677, "dopants": {"Nb": {"effective_coordination_number": 4.37, "oxygen_bond_angstrom": 1.911, "share_of_its_oxygens_on_Si": 0.22, "share_of_its_oxygens_on_Hf": 0.67}, "Sc": {"effective_coordination_number": 5.35, "oxygen_bond_angstrom": 2.121, "share_of_its_oxygens_on_Si": 0.36, "share_of_its_oxygens_on_Hf": 0.68}}, "Si_O_Si_bridges": 42, "oxygens_on_one_Si": 12, "O_O_bonds": 0}, "structure_from_the_learned_potentials": {"cell_angstrom": [10.5, 10.5, 29.0], "elements": "O O O Si O Si O Si O O O Si Si O Si O Si O O Si O O O Si Si O O O Si Si O Si O Si O Si O Si O Si O O Si O Si O O O O Si O O O O O O O O O O Si O Si O Si O O O O O Si O Hf Hf O Hf O O O O O O Hf O Hf Hf O Hf O Hf O O O O O Hf Hf Hf O O Hf O Hf O O O O Hf Hf O O O Hf O O O Hf O O Hf O O O Hf O O O O O O Hf O Hf O O O Hf O O Hf O O Hf O O Sc O O O Sc O Sc Sc Sc O O Sc O O O Nb O Nb O O O", "tags": "1110100110100011111010010000001110010101011001001011010100111100100011102221121221221211112211121112121211212121221211222122212121112122121212211111111111111111111111", "positions_angstrom": [[2.58, 5.893, 10.006], [3.546, 1.798, 11.801], [4.618, 0.234, 9.943], [3.048, 6.274, 8.553], [5.673, 5.777, 9.906], [3.704, 4.766, 6.088], [3.866, 1.414, 7.598], [3.31, 0.409, 10.901], [7.684, 1.757, 15.117], [5.513, 8.206, 5.473], [7.098, 5.713, 14.783], [8.765, 9.824, 6.406], [5.03, 0.634, 8.415], [2.208, 0.648, 5.649], [1.664, 8.6, 11.834], [5.726, 7.379, 12.632], [5.662, 7.19, 9.118], [7.309, 9.21, 12.558], [8.386, 1.66, 9.97], [8.962, 6.721, 6.597], [3.39, 4.626, 12.089], [8.94, 5.704, 7.877], [10.147, 10.12, 5.561], [2.196, 5.659, 11.525], [7.987, 1.631, 8.392], [7.657, 6.452, 5.626], [0.04, 3.918, 9.034], [5.44, 9.821, 7.524], [5.764, 9.775, 5.916], [8.961, 4.293, 8.673], [2.121, 0.501, 9.805], [7.038, 7.834, 11.671], [10.135, 10.395, 9.895], [3.611, 1.467, 5.998], [2.461, 5.691, 5.485], [6.911, 5.322, 16.375], [8.666, 0.412, 7.596], [9.607, 1.094, 10.857], [1.766, 6.825, 7.732], [1.042, 9.896, 9.302], [6.324, 6.992, 7.67], [7.898, 4.358, 9.907], [3.74, 3.287, 11.086], [6.371, 1.542, 8.465], [6.106, 6.777, 6.065], [9.244, 0.615, 12.334], [8.414, 3.063, 7.743], [5.112, 5.533, 5.662], [1.317, 8.554, 10.223], [1.471, 6.856, 6.123], [6.486, 8.156, 10.153], [0.428, 8.884, 12.873], [4.819, 0.511, 5.321], [2.062, 9.657, 17.567], [8.879, 8.308, 7.002], [5.251, 3.406, 10.536], [3.632, 4.993, 7.708], [3.628, 3.132, 5.675], [0.826, 4.779, 11.473], [0.224, 2.254, 11.059], [8.614, 2.972, 15.586], [8.33, 6.919, 11.845], [1.202, 9.896, 6.068], [1.726, 8.403, 5.588], [6.456, 4.558, 10.628], [1.096, 9.805, 7.672], [4.09, 7.516, 8.751], [7.354, 10.024, 5.589], [6.756, 4.841, 12.181], [2.468, 3.292, 10.055], [0.873, 3.54, 10.372], [10.402, 6.494, 5.855], [4.073, 9.344, 23.245], [9.33, 9.34, 23.257], [5.22, 0.591, 23.679], [2.686, 9.425, 19.574], [9.769, 5.184, 18.891], [0.294, 2.339, 21.86], [2.748, 6.727, 17.523], [5.546, 5.843, 21.86], [5.216, 4.094, 23.674], [9.443, 7.553, 19.302], [4.069, 5.841, 23.244], [8.076, 2.34, 21.674], [9.097, 9.691, 13.677], [1.411, 0.591, 22.142], [2.988, 4.476, 15.2], [3.581, 8.441, 16.637], [4.082, 0.604, 19.465], [0.659, 6.658, 18.39], [0.297, 9.341, 21.862], [8.071, 5.843, 21.673], [9.115, 2.306, 18.901], [6.951, 4.242, 19.887], [6.994, 0.426, 20.042], [1.406, 7.59, 22.138], [2.82, 2.184, 19.532], [0.161, 3.414, 18.387], [6.988, 7.677, 20.061], [2.78, 0.596, 23.618], [0.504, 0.337, 17.093], [10.473, 7.586, 23.672], [3.42, 4.888, 17.172], [5.216, 7.592, 23.675], [7.312, 9.569, 15.136], [1.558, 0.566, 20.085], [8.034, 0.592, 23.635], [7.978, 6.034, 19.501], [4.071, 2.341, 23.247], [1.172, 4.749, 17.123], [2.819, 5.838, 21.655], [7.431, 9.225, 17.922], [1.407, 4.089, 22.14], [2.825, 9.352, 21.657], [5.056, 0.021, 14.022], [5.551, 9.344, 21.865], [7.296, 2.32, 19.339], [5.332, 5.161, 16.624], [2.776, 4.093, 23.613], [9.328, 2.337, 23.257], [0.291, 5.838, 21.857], [9.859, 10.159, 18.432], [8.031, 7.592, 23.63], [6.661, 4.092, 22.156], [10.473, 4.088, 23.674], [9.005, 7.726, 14.474], [2.824, 2.339, 21.656], [10.438, 7.536, 16.783], [2.777, 7.593, 23.607], [3.805, 3.628, 18.574], [8.476, 9.272, 19.608], [1.547, 7.734, 19.884], [9.325, 5.838, 23.256], [7.588, 6.433, 17.363], [8.03, 4.091, 23.63], [8.08, 9.349, 21.674], [5.958, 0.985, 15.846], [10.477, 0.588, 23.677], [4.269, 8.572, 18.705], [6.666, 0.593, 22.159], [5.046, 3.456, 13.622], [5.55, 2.342, 21.866], [6.661, 7.592, 22.157], [1.55, 1.949, 17.858], [6.353, 1.534, 17.728], [8.87, 5.863, 13.523], [1.664, 2.585, 14.054], [1.375, 3.714, 19.934], [7.73, 3.918, 16.634], [5.503, 5.413, 13.545], [2.366, 8.49, 15.135], [0.656, 7.699, 14.816], [8.528, 8.285, 16.53], [5.613, 10.065, 18.606], [4.166, 1.959, 15.841], [2.909, 9.694, 11.923], [0.72, 4.091, 15.062], [10.056, 9.997, 15.458], [10.026, 2.537, 16.342], [0.377, 5.832, 14.164], [5.848, 8.903, 14.078], [9.196, 3.933, 14.41], [3.483, 2.832, 14.393], [4.977, 7.682, 15.18], [5.005, 9.936, 16.652], [2.185, 7.088, 12.27]]}, "structure_after_r2SCAN": {"cell_angstrom": [10.5, 10.5, 29.0], "elements": "O O O Si O Si O Si O O O Si Si O Si O Si O O Si O O O Si Si O O O Si Si O Si O Si O Si O Si O Si O O Si O Si O O O O Si O O O O O O O O O O Si O Si O Si O O O O O Si O Hf Hf O Hf O O O O O O Hf O Hf Hf O Hf O Hf O O O O O Hf Hf Hf O O Hf O Hf O O O O Hf Hf O O O Hf O O O Hf O O Hf O O O Hf O O O O O O Hf O Hf O O O Hf O O Hf O O Hf O O Sc O O O Sc O Sc Sc Sc O O Sc O O O Nb O Nb O O O", "tags": "1110100110100011111010010000001110010101011001001011010100111100100011102221121221221211112211121112121211212121221211222122212121112122121212211111111111111111111111", "positions_angstrom": [[2.522, 5.875, 9.97], [3.574, 1.774, 11.765], [4.611, 0.222, 9.933], [3.048, 6.274, 8.553], [5.71, 5.787, 9.926], [3.704, 4.766, 6.088], [3.866, 1.414, 7.598], [3.293, 0.366, 10.871], [7.964, 0.987, 14.638], [5.513, 8.206, 5.473], [7.253, 5.567, 14.706], [8.765, 9.824, 6.406], [5.03, 0.634, 8.415], [2.208, 0.648, 5.649], [1.612, 8.583, 11.812], [5.788, 7.21, 12.422], [5.661, 7.186, 9.108], [7.316, 9.063, 12.477], [8.387, 1.641, 9.965], [8.962, 6.721, 6.597], [3.413, 4.669, 12.01], [8.94, 5.704, 7.877], [10.147, 10.12, 5.561], [2.163, 5.638, 11.489], [7.987, 1.631, 8.392], [7.657, 6.452, 5.626], [0.04, 3.918, 9.034], [5.44, 9.821, 7.524], [5.764, 9.775, 5.916], [8.961, 4.293, 8.673], [2.112, 0.489, 9.785], [7.106, 7.747, 11.509], [10.12, 10.355, 9.843], [3.611, 1.467, 5.998], [2.461, 5.691, 5.485], [6.828, 4.613, 16.005], [8.666, 0.412, 7.596], [9.604, 1.033, 10.833], [1.766, 6.825, 7.732], [1.036, 9.871, 9.29], [6.324, 6.992, 7.67], [7.914, 4.336, 9.913], [3.777, 3.308, 11.064], [6.371, 1.542, 8.465], [6.106, 6.777, 6.065], [9.246, 0.517, 12.283], [8.414, 3.063, 7.743], [5.112, 5.533, 5.662], [1.332, 8.531, 10.188], [1.471, 6.856, 6.123], [6.5, 8.204, 10.051], [0.361, 8.84, 12.794], [4.819, 0.511, 5.321], [2.008, 8.744, 17.384], [8.879, 8.308, 7.002], [5.271, 3.408, 10.49], [3.632, 4.993, 7.708], [3.628, 3.132, 5.675], [0.831, 4.702, 11.453], [0.241, 2.184, 11.002], [8.638, 2.453, 14.94], [8.355, 6.774, 11.546], [1.202, 9.896, 6.068], [1.726, 8.403, 5.588], [6.483, 4.549, 10.648], [1.096, 9.805, 7.672], [4.09, 7.516, 8.751], [7.354, 10.024, 5.589], [6.788, 4.752, 12.212], [2.494, 3.252, 10.045], [0.888, 3.477, 10.34], [10.402, 6.494, 5.855], [4.079, 8.385, 22.923], [9.336, 8.38, 22.936], [5.226, -0.368, 23.357], [2.812, 8.539, 19.282], [9.797, 4.355, 18.515], [0.3, 1.38, 21.539], [2.757, 6.086, 17.046], [5.551, 4.884, 21.538], [5.222, 3.134, 23.353], [9.458, 6.606, 19.158], [4.075, 4.881, 22.923], [8.082, 1.38, 21.352], [8.996, 9.673, 13.719], [1.417, -0.368, 21.821], [2.867, 3.897, 14.871], [3.561, 7.794, 16.237], [4.135, -0.201, 19.106], [0.612, 5.952, 18.016], [0.302, 8.382, 21.54], [8.077, 4.883, 21.352], [9.268, 1.387, 18.277], [7.058, 3.224, 19.584], [7.0, -0.521, 19.706], [1.412, 6.63, 21.817], [2.835, 1.373, 19.182], [0.244, 2.693, 17.949], [6.936, 6.662, 19.752], [2.786, -0.364, 23.296], [0.478, -0.541, 17.2], [10.479, 6.626, 23.351], [3.377, 4.208, 16.802], [5.221, 6.632, 23.354], [7.206, 9.135, 14.996], [1.629, -0.338, 19.712], [8.04, -0.368, 23.314], [8.021, 5.07, 19.249], [4.076, 1.381, 22.925], [1.24, 4.142, 16.858], [2.825, 4.878, 21.334], [7.376, 8.261, 17.557], [1.413, 3.13, 21.818], [2.831, 8.393, 21.336], [5.067, -0.199, 13.662], [5.557, 8.385, 21.544], [7.57, 1.362, 19.139], [5.225, 4.63, 15.977], [2.782, 3.133, 23.292], [9.334, 1.377, 22.935], [0.297, 4.879, 21.535], [9.805, 9.282, 18.529], [8.036, 6.632, 23.309], [6.667, 3.132, 21.834], [10.479, 3.129, 23.353], [8.959, 7.512, 14.126], [2.829, 1.38, 21.335], [10.215, 6.907, 16.503], [2.783, 6.634, 23.286], [3.727, 2.892, 18.192], [8.358, 8.248, 19.314], [1.629, 6.839, 19.54], [9.331, 4.878, 22.934], [7.525, 5.41, 17.218], [8.036, 3.131, 23.308], [8.086, 8.39, 21.353], [6.057, 0.579, 15.57], [10.483, -0.371, 23.356], [4.384, 7.843, 18.227], [6.671, -0.367, 21.838], [4.932, 3.32, 13.4], [5.556, 1.382, 21.545], [6.666, 6.633, 21.835], [1.566, 1.153, 17.482], [6.496, 0.782, 17.473], [8.793, 5.556, 13.159], [1.69, 2.095, 13.724], [1.345, 2.792, 19.63], [7.361, 3.08, 15.818], [5.381, 5.32, 13.585], [2.299, 8.102, 14.835], [0.516, 7.418, 14.551], [8.227, 7.254, 16.074], [5.655, 9.364, 18.131], [4.322, 1.609, 15.549], [2.882, 9.668, 11.9], [0.712, 3.649, 14.653], [10.141, 9.596, 15.416], [9.99, 2.411, 15.856], [0.234, 5.502, 13.986], [5.762, 8.642, 13.872], [9.097, 3.463, 13.768], [3.523, 2.263, 14.006], [4.872, 7.108, 14.715], [4.979, 9.416, 16.116], [2.112, 7.055, 12.238]]}, "run_times": ["melt and quench of 2 cells with the learned potential PET-MAD, 64 runs (166 atoms): 2,977 to 4,756 s each on 4 vCPUs (AMD EPYC, Intel Xeon).", "r²SCAN relaxation, 128 runs (166 atoms): 106 to 1,069 s each on 16 vCPUs (AMD EPYC, Intel Xeon).", "HSE06 single point, 4 runs (166 atoms): 467 to 502 s each on 16 vCPUs (AMD EPYC)."]}